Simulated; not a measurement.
{"formula": "Eu5V3O7S6", "space_group": "Pmmn", "property": "plasma frequency and Fermi velocity", "method": {"name": "r²SCAN", "program": "The DFT code and BoltzTraP2 26.3.1", "known_error": "In our tests on 28 metals, its plasma frequencies missed the measured ones by 13% in the median and were mostly too high, most of all in the magnets Fe and FeSn, at 1.7 and 2.6 times the measured."}, "notes": ["BoltzTraP2 interpolated the bands from 444 irreducible k-points. The sums over the Fermi surface are at 300 K, without spin–orbit coupling. The plasma frequency is Drude's, unscreened. All electrons are taken to have one mean free path λ, which isn't calculated. Correlations that make electrons heavier are left out.", "r²SCAN puts europium's filled 4f states too high, so the real crystal may be a semiconductor, with no Fermi surface.", "These are the figures of the magnetic order that is given, and can change much with that order.", "The remaining notes are on the crystal's structure and ground state.", "r²SCAN can make the volume of a compound of divalent Eu 5% too small. It also binds trivalent Eu too weakly, by about 0.6 eV for each Eu atom beyond its usual error, in our test against measurement.", "r²SCAN can give a metal moments that are too large, or that the real one lacks, and can choose the wrong order."], "caution": "The crystal's structure or ground state is in some doubt; see the notes after the results.", "structure": {"origin_choice": 2, "cell": {"a": 3.704, "b": 17.667, "c": 10.102}, "sites": [["Eu", "2a", 0.25, 0.25, 0.229], ["Eu", "4e", 0.25, 0.0866, 0.5897], ["Eu", "4e", 0.25, 0.6374, 0.0283], ["V", "2b", 0.25, 0.75, 0.3148], ["V", "4e", 0.25, 0.0566, 0.2481], ["O", "2b", 0.25, 0.75, 0.9014], ["O", "4e", 0.25, 0.1267, 0.1161], ["O", "4e", 0.25, 0.5, 0.3948], ["O", "4e", 0.25, 0.6494, 0.2906], ["S", "2a", 0.25, 0.25, 0.5355], ["S", "2a", 0.25, 0.25, 0.8586], ["S", "4e", 0.25, 0.0144, 0.8525], ["S", "4e", 0.25, 0.6316, 0.6441]], "relaxed_in": "r²SCAN", "starting_structure": "a measured one from the Crystallography Open Database"}, "values": {"plasma_frequency_eV": 0.51, "rms_fermi_velocity_1e5_m_per_s": 0.39, "resistivity_times_mean_free_path_1e-16_ohm_m2": 101, "lowest_plasma_frequency_eV": 0.28, "highest_plasma_frequency_eV": 0.78, "resistivity_times_mean_free_path_along_best_axis_1e-16_ohm_m2": 53.5, "resistivity_times_mean_free_path_along_worst_axis_1e-16_ohm_m2": 193, "spin_polarisation_of_current_percent": 100}, "ground_state": {"method": "r²SCAN", "program": "dft", "energy_above_hull_meV_per_atom": 20, "magnetic_order": "ferromagnetic", "kind_of_order_is_decided_in_this_method": false}, "notes_on_the_results": {"notes": ["The plasma frequency is 0.78 eV along a, 0.31 along c and 0.28 along b, with a root mean square of 0.51.", "The resistivity times λ is 53.5 × 10⁻¹⁶ Ω m² along a, 168 along c and 193 along b, with a harmonic mean of 101.", "The mean plasma frequency is 0.51 eV for the majority spin and 0.00 eV for the minority spin, which add in squares. In these sums the two spins have 1.02 and 0.00 states per eV and atom. With one relaxation time, the current's spin polarisation is 100%, in favour of the majority spin.", "The remaining notes are on the crystal's structure and ground state.", "Its Eu has a moment of about 6 μB, which marks it as trivalent, or nearly so. The real trivalent ion has no moment in its ground state, since its orbital moment, which is left out here, cancels its spin. r²SCAN also puts its one empty majority-spin 4f level at or just above the Fermi level, which closes any real gap or makes it far too narrow.", "The magnetic order is undecided, since the lowest states are too close to rank with confidence.", "r²SCAN puts europium's filled 4f states too high, which often closes a gap, and then makes its magnetic order unreliable. In that functional the crystal's electrons nearly fill whole bands, so the real one may well be a semiconductor."]}, "run_times": {"this_property": ["r²SCAN single point with band energies, 17 runs (42 atoms, 144 k-points, spin-polarised): from 1.7 min (bands at 30 k-points) to 4.0 min (bands at 108 k-points) on 16 vCPUs (AMD EPYC), summing to 55 min.", "BoltzTraP2, band interpolation and Boltzmann transport, 4 runs (42 atoms, 29 bands): from 4 s (30 irreducible k-points) to 6 s (172 irreducible k-points) on 4 vCPUs (AMD EPYC), summing to 19 s.", "Together these used 15 vCPU-hours."]}}